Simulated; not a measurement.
{"formula": "Ca2NbN3", "space_group": "C2/c", "property": "orbital make-up of the electronic states", "method": {"name": "r²SCAN, with Löwdin's projections of the states", "program": "our DFT code", "known_error": "In our tests on 61 crystals, our DFT code and VASP agreed within 0.05 eV on a centre and 1 point on a share nine times in ten, but another choice of orbitals often changes a share by 10 to 60% of itself, and typically moves a centre by 0.1 eV, or by 0.3 for an early metal's d and 0.7 for a metal's p."}, "notes": ["Our DFT code projects the states on free atoms' orbitals, made orthogonal by Löwdin's method, and our own script averages over energy, so counts and shares are approximate.", "A shell's centre is the mean energy of the middle 80% of its filled states, over all its element's atoms, and its marks are the means around their 10% and 90% points. Its count includes its share of the bonds, so a formally empty shell has one too.", "What a shell has below the lowest energy that is counted, as in the 2s bands of N, O and F, is left out, so its count can be short.", "Energies are from the valence-band top, and states are counted down to −12 eV. A shell may have gaps between its marks, so its centre is a mean and needn't be a level. Weight in a distant band can pull a mark far out, and the centre too.", "The shares of the highest filled and the lowest empty state are means over any states that are degenerate with them. Those within 0.3 eV can differ, since a flatter band nearby can outweigh that state.", "The rest of the states lies in shells that aren't named, such as most elements' outer s, or in no orbital, as between the atoms. Most metals' empty p shells aren't projected on, so their neighbours' counts and shares take in part of that weight.", "The empty d shell of Ca is projected on for the shares, and not for the counts.", "The d shell of Ca is wide enough to take in part of the neighbours' states, so its weight in the filled states can be too high.", "The remaining notes are on the crystal's structure and ground state.", "The gap in r²SCAN is typically 20 to 30% too narrow, by our tests."], "caution": "The crystal's structure or ground state is in some doubt; see the notes after the results.", "structure": {"cell": {"a": 10.573, "b": 5.133, "c": 6.346, "beta": 107.61}, "sites": [["Ca", "8f", 0.1718, 0.0009, 0.0862], ["Nb", "4e", 0, 0.4402, 0.25], ["N", "4e", 0, 0.0802, 0.25], ["N", "8f", 0.1414, 0.4968, 0.0698]], "relaxed_in": "r²SCAN", "starting_structure": "a calculated one from the Open Quantum Materials Database"}, "values": {"filled_shells": {"Nb 4d": {"electrons_per_atom": 3.0, "centre_eV": -3.03, "lower_mark_eV": -3.9, "upper_mark_eV": -1.9}, "N 2p": {"electrons_per_atom": 4.4, "centre_eV": -2.02, "lower_mark_eV": -3.6, "upper_mark_eV": -0.6}}, "shares_within_0.3_eV_of_the_valence_band_top_percent": {"N 2p": 91, "Ca 3d": 5, "Nb 4d": 2, "the rest": 3}, "shares_within_0.3_eV_of_the_conduction_band_bottom_percent": {"Nb 4d": 47, "Ca 3d": 34, "N 2p": 14, "the rest": 5}, "shares_of_the_highest_filled_state_percent": {"N 2p": 94, "Ca 3d": 2, "Nb 4d": 1, "the rest": 3}, "shares_of_the_lowest_empty_state_percent": {"Nb 4d": 45, "Ca 3d": 37, "N 2p": 13, "the rest": 5}}, "ground_state": {"method": "r²SCAN", "program": "our DFT code", "energy_above_hull_meV_per_atom": 10, "magnetic_order": "none"}, "notes_on_the_results": {"notes": ["The remaining notes are on the crystal's structure and ground state.", "The crystal lies 10 meV per atom above another structure of this formula, one from our own calculations in space group Cc."]}, "run_times": {"this_property": ["Our DFT code, r²SCAN single point with density of states, 2 runs (12 atoms, 144 k-points, 1,296-point k-mesh for the density of states): 22 to 23 s each on 16 vCPUs (AMD EPYC).", "Of these, the runs added for the analysis of the shells (methods run: r²SCAN) used 5.9 vCPU-minutes.", "Of these, the runs added for the analysis of the band edges (methods run: r²SCAN) used 6.1 vCPU-minutes.", "A calculation may also rest on runs that weren't added for it."]}}